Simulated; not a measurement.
{"formula": "Nd2Te3", "space_group": "Pnma", "property": "Bader charges", "method": {"name": "r²SCAN+rVV10, with Bader's analysis of the density", "program": "our DFT code", "known_error": "In our tests on ten compounds of lanthanides with 4f in the core, our DFT code's charge on the lanthanide was 0.03 to 0.08 e higher than VASP's, and no other element's differed by more."}, "notes": ["A Bader charge is not an oxidation state: in a salt it's usually smaller, and in an alloy it also counts how the atoms share the space.", "Our own script averages the atoms' charges, and gives any maximum of the density on a bond between two like atoms of a non-metal or metalloid to those atoms.", "The values leave out spin–orbit coupling.", "The remaining notes are on the crystal's structure and ground state.", "Nd is calculated as trivalent, with its 4f electrons held in the core, so their moment and levels are left out. Its PAW file is pslibrary's, regenerated with an added f projector that was set by agreement with VASP.", "The ground state leaves out spin–orbit coupling, which may narrow or close its gap.", "Without spin–orbit coupling, a narrow gap in r²SCAN+rVV10 of a compound of Sb, Te, Hg or Tl can be too wide as well as too narrow."], "caution": "The crystal's structure or ground state is in some doubt; see the notes after the results.", "values": {"mean_charges_e": {"Nd": 1.73, "Te": -1.15}, "mean_basin_volumes_Å3": {"Nd": 21.2, "Te": 40.0}}, "structure": {"cell": {"a": 12.294, "b": 4.411, "c": 11.982}, "sites": [["Nd", "4c", 0.0166, 0.25, 0.1874], ["Nd", "4c", 0.1961, 0.25, 0.4985], ["Te", "4c", 0.1193, 0.25, 0.9428], ["Te", "4c", 0.2748, 0.25, 0.1982], ["Te", "4c", 0.4569, 0.25, 0.8764]], "relaxed_in": "r²SCAN+rVV10", "starting_structure": "a measured one from the Crystallography Open Database"}, "ground_state": {"method": "r²SCAN+rVV10", "program": "our DFT code", "energy_above_hull_meV_per_atom": 0, "magnetic_order_without_4f_moments": "none"}, "notes_on_the_results": {"notes": ["The remaining notes are on the crystal's structure and ground state.", "Learned potentials relaxed some other structures of this formula and put them higher, and DFT didn't calculate them, so one may still be lower.", "A further run in VASP shows that spin–orbit coupling may open, close or invert a gap in the ground state."]}, "run_times": {"this_property": ["Our DFT code, r²SCAN+rVV10 single point with Bader charges (20 atoms, 72 k-points): 28 s on 16 vCPUs (AMD EPYC)."]}}